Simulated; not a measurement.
{"material": "amorphous BaMgO₂ on GaN", "family": "amorphous insulators on GaN and silicon carbide", "design": {"channel": "GaN", "host": "Mg", "guest": "Ba", "share": 0.5, "nitrogen": 0}, "what": "one periodic stack of amorphous BaMgO₂ and GaN(0001), with two interfaces", "formula": "Ba28Ga120Mg28H18N120O65", "method": "Quenched from the melt with the learned potential PET-MAD, and partly relaxed in r²SCAN with the channel's inner planes held. The barriers use this stack's line-up, HSE06 edges for the channel, and dielectric-dependent PBE0 edges for the vibrating glass. The channel is two mirrored halves, whose backs are capped with hydrogen and face each other across a gap.", "check_against_measurements": {"summary": "Barriers for holes were compared with 18 photoemission values from three groups, mostly of simple oxides on GaN. A change of insulator within one group's values was 0.63 eV off, against 1.03 eV for predicting no change, but among the metal oxides alone it was hardly better than predicting no change. Barriers for electrons failed the same check (1.6 eV off, no better than no change), and oxynitrides, the interface's own dipole and the other properties are unchecked.", "properties": {"barrier for holes": {"bar": "missed, with an error in a change of 0.63 eV, where 0.5 was allowed and predicting no change gives 1.03", "least_change_taken_as_resolved": "0.65 eV"}}, "failed": {"barrier for electrons": "an error in a change of 1.63 eV, against a bar of 0.50 and 1.60 for predicting no change"}}, "known_limit": "Against 12 measured cases on GaN and SiC, ten of this method's conduction edges were within about 0.8 eV, as often high as low. MgO's was about 3 eV too low, and that of an oxide of Al and Ti 1.5 eV too high. So a change in the barrier for electrons between insulators was no better than predicting none.", "caveats": ["By our own rule, a cell is partly crystallised if its cations' strongest Bragg peak is over half a perfect crystal's. Glassy ones have 0.15 to 0.4 of it, and some lie between.", "The hybrid's gaps of these glasses can miss those of real films by about 2 eV either way. Silica's is 9.9 eV against a measured 8.9 (Afanas'ev and Stesmans, 2000), and MgO's barriers on GaN are 2.3 eV for holes and 0.1 for electrons, against a measured 1.2 and 2.8 (Supardan and colleagues, 2019)."], "against_photoemission": "This very pair wasn't compared. In the check's MgO on GaN, the insulator's conduction edge over the channel's valence edge is 2.91 eV below one group's measured value, and the barrier for holes is 1.12 eV above one group's measured value. This design may miss by another amount.", "quench_ps": 13.8, "partly_crystallised": false, "strongest_bragg_peak_of_the_cations": 0.122, "barriers_ev": {"electrons": 1.05, "holes": 0.486}, "r2scan_gap_at_one_k_point_ev": 1.775, "largest_force_left_ev_angstrom": 0.326, "structure_from_learned_potential": {"lattice_angstrom": [[9.567, 5.524, 0.0], [-9.567, 5.524, 0.0], [0.0, 0.0, 52.293]], "sites_fractional": [["Ga", 0.9977, 0.5, 0.5288], ["Ga", 0.1684, 0.8333, 0.5378], ["Ga", 0.0001, 0.9963, 0.5348], ["Ga", 0.1624, 0.3312, 0.5358], ["Ga", 0.3301, 0.663, 0.5386], ["Ga", 0.3358, 0.167, 0.5374], ["Ga", 0.5025, 0.506, 0.5353], ["Ga", 0.6686, 0.834, 0.5379], ["Ga", 0.5019, 0.9985, 0.5378], ["Ga", 0.667, 0.3369, 0.5366], ["Ga", 0.8358, 0.6701, 0.5384], ["Ga", 0.8284, 0.1642, 0.5363], ["N", 0.1674, 0.6668, 0.5245], ["N", 0.3356, 0.0004, 0.5251], ["N", 0.1676, 0.1669, 0.5242], ["N", 0.3289, 0.4983, 0.5242], ["N", 0.4979, 0.8291, 0.5254], ["N", 0.4995, 0.3351, 0.5246], ["N", 0.6709, 0.6701, 0.5242], ["N", 0.8329, 0.9999, 0.5242], ["N", 0.6652, 0.1681, 0.5241], ["N", 0.8327, 0.5035, 0.5238], ["N", 0.0025, 0.831, 0.524], ["N", 0.9968, 0.3315, 0.5238], ["Ga", 0.1697, 0.6695, 0.4864], ["Ga", 0.3342, 0.0005, 0.4875], ["Ga", 0.1674, 0.1665, 0.4869], ["Ga", 0.3329, 0.5003, 0.487], ["Ga", 0.5002, 0.8329, 0.4877], ["Ga", 0.4994, 0.3331, 0.4871], ["Ga", 0.6678, 0.6679, 0.4871], ["Ga", 0.8326, 0.9992, 0.4869], ["Ga", 0.6659, 0.1665, 0.4871], ["Ga", 0.8307, 0.5007, 0.4861], ["Ga", 0.0002, 0.8323, 0.487], ["Ga", 0.9996, 0.3309, 0.4858], ["N", 0.0, 0.5, 0.4746], ["N", 0.1667, 0.8333, 0.4746], ["N", 0.0, 0.0, 0.4746], ["N", 0.1667, 0.3333, 0.4746], ["N", 0.3333, 0.6667, 0.4746], ["N", 0.3333, 0.1667, 0.4746], ["N", 0.5, 0.5, 0.4746], ["N", 0.6667, 0.8333, 0.4746], ["N", 0.5, 0.0, 0.4746], ["N", 0.6667, 0.3333, 0.4746], ["N", 0.8333, 0.6667, 0.4746], ["N", 0.8333, 0.1667, 0.4746], ["Ga", 0.0, 0.5, 0.4372], ["Ga", 0.1667, 0.8333, 0.4372], ["Ga", 0.0, 0.0, 0.4372], ["Ga", 0.1667, 0.3333, 0.4372], ["Ga", 0.3333, 0.6667, 0.4372], ["Ga", 0.3333, 0.1667, 0.4372], ["Ga", 0.5, 0.5, 0.4372], ["Ga", 0.6667, 0.8333, 0.4372], ["Ga", 0.5, 0.0, 0.4372], ["Ga", 0.6667, 0.3333, 0.4372], ["Ga", 0.8333, 0.6667, 0.4372], ["Ga", 0.8333, 0.1667, 0.4372], ["N", 0.1667, 0.6667, 0.425], ["N", 0.3333, 1.0, 0.425], ["N", 0.1667, 0.1667, 0.425], ["N", 0.3333, 0.5, 0.425], ["N", 0.5, 0.8333, 0.425], ["N", 0.5, 0.3333, 0.425], ["N", 0.6667, 0.6667, 0.425], ["N", 0.8333, 1.0, 0.425], ["N", 0.6667, 0.1667, 0.425], ["N", 0.8333, 0.5, 0.425], ["N", 0.0, 0.8333, 0.425], ["N", 1.0, 0.3333, 0.425], ["Ga", 0.1667, 0.6667, 0.3875], ["Ga", 0.3333, 1.0, 0.3875], ["Ga", 0.1667, 0.1667, 0.3875], ["Ga", 0.3333, 0.5, 0.3875], ["Ga", 0.5, 0.8333, 0.3875], ["Ga", 0.5, 0.3333, 0.3875], ["Ga", 0.6667, 0.6667, 0.3875], ["Ga", 0.8333, 1.0, 0.3875], ["Ga", 0.6667, 0.1667, 0.3875], ["Ga", 0.8333, 0.5, 0.3875], ["Ga", 0.0, 0.8333, 0.3875], ["Ga", 1.0, 0.3333, 0.3875], ["N", 0.0, 0.5, 0.3753], ["N", 0.1667, 0.8333, 0.3753], ["N", 0.0, 0.0, 0.3753], ["N", 0.1667, 0.3333, 0.3753], ["N", 0.3333, 0.6667, 0.3753], ["N", 0.3333, 0.1667, 0.3753], ["N", 0.5, 0.5, 0.3753], ["N", 0.6667, 0.8333, 0.3753], ["N", 0.5, 0.0, 0.3753], ["N", 0.6667, 0.3333, 0.3753], ["N", 0.8333, 0.6667, 0.3753], ["N", 0.8333, 0.1667, 0.3753], ["Ga", 0.0, 0.5, 0.3379], ["Ga", 0.1667, 0.8333, 0.3379], ["Ga", 0.0, 0.0, 0.3379], ["Ga", 0.1667, 0.3333, 0.3379], ["Ga", 0.3333, 0.6667, 0.3379], ["Ga", 0.3333, 0.1667, 0.3379], ["Ga", 0.5, 0.5, 0.3379], ["Ga", 0.6667, 0.8333, 0.3379], ["Ga", 0.5, 0.0, 0.3379], ["Ga", 0.6667, 0.3333, 0.3379], ["Ga", 0.8333, 0.6667, 0.3379], ["Ga", 0.8333, 0.1667, 0.3379], ["N", 0.1667, 0.6667, 0.3256], ["N", 0.3333, 1.0, 0.3256], ["N", 0.1667, 0.1667, 0.3256], ["N", 0.3333, 0.5, 0.3256], ["N", 0.5, 0.8333, 0.3256], ["N", 0.5, 0.3333, 0.3256], ["N", 0.6667, 0.6667, 0.3256], ["N", 0.8333, 1.0, 0.3256], ["N", 0.6667, 0.1667, 0.3256], ["N", 0.8333, 0.5, 0.3256], ["N", 0.0, 0.8333, 0.3256], ["N", 1.0, 0.3333, 0.3256], ["H", 0.3333, 1.0, 0.3061], ["H", 0.1667, 0.1667, 0.3061], ["H", 0.3333, 0.5, 0.3061], ["H", 0.5, 0.8333, 0.3061], ["H", 0.6667, 0.6667, 0.3061], ["H", 0.6667, 0.1667, 0.3061], ["H", 0.8333, 0.5, 0.3061], ["H", 0.0, 0.8333, 0.3061], ["H", 1.0, 0.3333, 0.3061], ["Ga", 0.0024, 0.5039, 0.9977], ["Ga", 0.1697, 0.8346, 0.9988], ["Ga", 0.9972, 0.0032, 0.0092], ["Ga", 0.1601, 0.3273, 0.9997], ["Ga", 0.3351, 0.6604, 0.9962], ["Ga", 0.3286, 0.1643, 0.9988], ["Ga", 0.5067, 0.5009, 0.9975], ["Ga", 0.6677, 0.8403, 0.9963], ["Ga", 0.4934, 0.9962, 0.9988], ["Ga", 0.661, 0.3281, 0.0078], ["Ga", 0.8275, 0.6669, 0.0066], ["Ga", 0.834, 0.1742, 0.9973], ["N", 0.1684, 0.6667, 0.0112], ["N", 0.3317, 0.0011, 0.0126], ["N", 0.1668, 0.166, 0.014], ["N", 0.3347, 0.4932, 0.0109], ["N", 0.4991, 0.8308, 0.0108], ["N", 0.4958, 0.3313, 0.0128], ["N", 0.6648, 0.6738, 0.012], ["N", 0.8308, 0.0061, 0.0121], ["N", 0.6645, 0.163, 0.0127], ["N", 0.8308, 0.5002, 0.0121], ["N", 0.9972, 0.8326, 0.0127], ["N", 0.9972, 0.3369, 0.0121], ["Ga", 0.1682, 0.6665, 0.0485], ["Ga", 0.3339, 0.0006, 0.0493], ["Ga", 0.1699, 0.1699, 0.0509], ["Ga", 0.3334, 0.4999, 0.0484], ["Ga", 0.4987, 0.832, 0.0483], ["Ga", 0.4968, 0.3332, 0.0502], ["Ga", 0.6634, 0.6677, 0.0498], ["Ga", 0.8292, 0.0005, 0.0501], ["Ga", 0.6662, 0.1631, 0.0502], ["Ga", 0.8356, 0.4999, 0.0509], ["Ga", 0.0022, 0.8329, 0.0512], ["Ga", 0.9996, 0.3336, 0.049], ["N", 0.0, 0.5, 0.0619], ["N", 0.1667, 0.8333, 0.0619], ["N", 0.0, 0.0, 0.0619], ["N", 0.1667, 0.3333, 0.0619], ["N", 0.3333, 0.6667, 0.0619], ["N", 0.3333, 0.1667, 0.0619], ["N", 0.5, 0.5, 0.0619], ["N", 0.6667, 0.8333, 0.0619], ["N", 0.5, 0.0, 0.0619], ["N", 0.6667, 0.3333, 0.0619], ["N", 0.8333, 0.6667, 0.0619], ["N", 0.8333, 0.1667, 0.0619], ["Ga", 0.0, 0.5, 0.0993], ["Ga", 0.1667, 0.8333, 0.0993], ["Ga", 0.0, 0.0, 0.0993], ["Ga", 0.1667, 0.3333, 0.0993], ["Ga", 0.3333, 0.6667, 0.0993], ["Ga", 0.3333, 0.1667, 0.0993], ["Ga", 0.5, 0.5, 0.0993], ["Ga", 0.6667, 0.8333, 0.0993], ["Ga", 0.5, 0.0, 0.0993], ["Ga", 0.6667, 0.3333, 0.0993], ["Ga", 0.8333, 0.6667, 0.0993], ["Ga", 0.8333, 0.1667, 0.0993], ["N", 0.1667, 0.6667, 0.1116], ["N", 0.3333, 1.0, 0.1116], ["N", 0.1667, 0.1667, 0.1116], ["N", 0.3333, 0.5, 0.1116], ["N", 0.5, 0.8333, 0.1116], ["N", 0.5, 0.3333, 0.1116], ["N", 0.6667, 0.6667, 0.1116], ["N", 0.8333, 1.0, 0.1116], ["N", 0.6667, 0.1667, 0.1116], ["N", 0.8333, 0.5, 0.1116], ["N", 0.0, 0.8333, 0.1116], ["N", 1.0, 0.3333, 0.1116], ["Ga", 0.1667, 0.6667, 0.149], ["Ga", 0.3333, 1.0, 0.149], ["Ga", 0.1667, 0.1667, 0.149], ["Ga", 0.3333, 0.5, 0.149], ["Ga", 0.5, 0.8333, 0.149], ["Ga", 0.5, 0.3333, 0.149], ["Ga", 0.6667, 0.6667, 0.149], ["Ga", 0.8333, 1.0, 0.149], ["Ga", 0.6667, 0.1667, 0.149], ["Ga", 0.8333, 0.5, 0.149], ["Ga", 0.0, 0.8333, 0.149], ["Ga", 1.0, 0.3333, 0.149], ["N", 0.0, 0.5, 0.1612], ["N", 0.1667, 0.8333, 0.1612], ["N", 0.0, 0.0, 0.1612], ["N", 0.1667, 0.3333, 0.1612], ["N", 0.3333, 0.6667, 0.1612], ["N", 0.3333, 0.1667, 0.1612], ["N", 0.5, 0.5, 0.1612], ["N", 0.6667, 0.8333, 0.1612], ["N", 0.5, 0.0, 0.1612], ["N", 0.6667, 0.3333, 0.1612], ["N", 0.8333, 0.6667, 0.1612], ["N", 0.8333, 0.1667, 0.1612], ["Ga", 0.0, 0.5, 0.1987], ["Ga", 0.1667, 0.8333, 0.1987], ["Ga", 0.0, 0.0, 0.1987], ["Ga", 0.1667, 0.3333, 0.1987], ["Ga", 0.3333, 0.6667, 0.1987], ["Ga", 0.3333, 0.1667, 0.1987], ["Ga", 0.5, 0.5, 0.1987], ["Ga", 0.6667, 0.8333, 0.1987], ["Ga", 0.5, 0.0, 0.1987], ["Ga", 0.6667, 0.3333, 0.1987], ["Ga", 0.8333, 0.6667, 0.1987], ["Ga", 0.8333, 0.1667, 0.1987], ["N", 0.1667, 0.6667, 0.2109], ["N", 0.3333, 1.0, 0.2109], ["N", 0.1667, 0.1667, 0.2109], ["N", 0.3333, 0.5, 0.2109], ["N", 0.5, 0.8333, 0.2109], ["N", 0.5, 0.3333, 0.2109], ["N", 0.6667, 0.6667, 0.2109], ["N", 0.8333, 1.0, 0.2109], ["N", 0.6667, 0.1667, 0.2109], ["N", 0.8333, 0.5, 0.2109], ["N", 0.0, 0.8333, 0.2109], ["N", 1.0, 0.3333, 0.2109], ["H", 0.3333, 1.0, 0.2304], ["H", 0.1667, 0.1667, 0.2304], ["H", 0.3333, 0.5, 0.2304], ["H", 0.5, 0.8333, 0.2304], ["H", 0.6667, 0.6667, 0.2304], ["H", 0.6667, 0.1667, 0.2304], ["H", 0.8333, 0.5, 0.2304], ["H", 0.0, 0.8333, 0.2304], ["H", 1.0, 0.3333, 0.2304], ["Ba", 0.0659, 0.2201, 0.8016], ["Mg", 0.5183, 0.9259, 0.7972], ["O", 0.3533, 0.6411, 0.7382], ["O", 0.3339, 0.4267, 0.614], ["O", 0.1485, 0.9561, 0.6213], ["O", 0.1593, 0.8536, 0.9652], ["Mg", 0.9967, 0.3387, 0.9497], ["O", 0.6375, 0.2759, 0.7285], ["O", 0.4924, 0.0066, 0.9644], ["O", 0.8434, 0.6767, 0.5732], ["O", 0.8135, 0.1921, 0.9629], ["Ba", 0.7324, 0.0132, 0.8542], ["O", 0.4922, 0.9638, 0.8321], ["Mg", 0.4812, 0.6161, 0.7095], ["O", 0.523, 0.7937, 0.62], ["O", 0.9045, 0.9529, 0.8951], ["Mg", 0.5381, 0.1473, 0.8451], ["O", 0.0012, 0.9903, 0.5702], ["O", 0.6745, 0.8293, 0.5735], ["O", 0.2936, 0.2491, 0.8831], ["O", 0.9345, 0.2271, 0.8398], ["O", 0.7617, 0.5996, 0.9067], ["Ba", 0.0954, 0.1918, 0.7108], ["O", 0.7076, 0.4301, 0.6483], ["O", 0.4846, 0.2688, 0.8276], ["Ba", 0.8847, 0.3918, 0.7597], ["O", 0.3152, 0.2251, 0.7807], ["Ba", 0.7134, 0.4213, 0.9411], ["Mg", 0.4835, 0.6716, 0.7671], ["O", 0.3997, 0.0518, 0.8717], ["Mg", 0.735, 0.1767, 0.7106], ["Mg", 0.33, 0.344, 0.5811], ["Ba", 0.9754, 0.7827, 0.8797], ["O", 0.6901, 0.901, 0.7983], ["O", 0.9048, 0.2253, 0.7308], ["Ba", 0.0587, 0.234, 0.8838], ["Mg", 0.2942, 0.8973, 0.8462], ["O", 0.2266, 0.0091, 0.8262], ["Ba", 0.4757, 0.3875, 0.7491], ["Mg", 0.3806, 0.118, 0.8013], ["O", 0.6045, 0.9908, 0.7257], ["O", 0.566, 0.5041, 0.9651], ["O", 0.2063, 0.9571, 0.9186], ["O", 0.7907, 0.6125, 0.8435], ["O", 0.0983, 0.4576, 0.7892], ["O", 0.8763, 0.0193, 0.6136], ["Ba", 0.2922, 0.5949, 0.826], ["O", 0.9981, 0.9563, 0.7366], ["O", 0.3732, 0.7401, 0.7864], ["O", 0.1118, 0.5093, 0.6241], ["O", 0.7061, 0.8811, 0.9626], ["Mg", 0.2023, 0.4825, 0.5952], ["O", 0.1608, 0.6949, 0.8518], ["Ba", 0.9245, 0.4572, 0.844], ["Mg", 0.4186, 0.8232, 0.7208], ["Mg", 0.6364, 0.2137, 0.6487], ["Mg", 0.8411, 0.8378, 0.5912], ["O", 0.4892, 0.5165, 0.57], ["O", 0.3142, 0.6478, 0.5739], ["Mg", 0.7839, 0.6383, 0.6572], ["Mg", 0.3616, 0.047, 0.9465], ["Mg", 0.9782, 0.139, 0.5836], ["O", 0.1007, 0.4067, 0.9182], ["O", 0.046, 0.6498, 0.7531], ["Ba", 0.6765, 0.783, 0.9182], ["Mg", 0.5713, 0.1134, 0.896], ["Mg", 0.4942, 0.6826, 0.5877], ["O", 0.3297, 0.9446, 0.7242], ["O", 0.3091, 0.1693, 0.9647], ["O", 0.145, 0.3185, 0.5721], ["O", 0.4799, 0.0607, 0.7781], ["O", 0.6257, 0.6794, 0.7407], ["O", 0.6335, 0.9921, 0.9101], ["O", 0.0488, 0.1031, 0.6633], ["O", 0.6941, 0.2485, 0.8683], ["O", 0.1789, 0.8385, 0.5727], ["Ba", 0.8657, 0.7221, 0.7167], ["O", 0.6881, 0.3536, 0.5711], ["Ba", 0.3272, 0.4006, 0.9401], ["Mg", 0.5088, 0.0823, 0.7416], ["O", 0.3245, 0.1716, 0.5735], ["Ba", 0.6449, 0.4898, 0.6029], ["Ba", 0.3817, 0.9195, 0.6088], ["O", 0.7461, 0.1738, 0.6739], ["Ba", 0.1874, 0.6849, 0.9336], ["O", 0.3641, 0.4035, 0.7034], ["Ba", 0.6644, 0.8928, 0.6649], ["Ba", 0.5993, 0.4336, 0.8724], ["Ba", 0.3377, 0.5745, 0.6515], ["Ba", 0.7773, 0.9642, 0.7517], ["Mg", 0.6855, 0.9722, 0.5993], ["O", 0.9789, 0.4982, 0.9633], ["O", 0.2623, 0.3369, 0.8316], ["Ba", 0.5572, 0.3586, 0.6882], ["O", 0.3322, 0.6284, 0.9624], ["Mg", 0.4091, 0.3696, 0.8081], ["Mg", 0.2077, 0.6198, 0.7647], ["O", 0.8247, 0.7413, 0.6248], ["Mg", 0.9795, 0.919, 0.6427], ["Mg", 0.164, 0.9953, 0.5846], ["Mg", 0.6811, 0.193, 0.5837], ["Ba", 0.2459, 0.9006, 0.6794], ["Ba", 0.7542, 0.7075, 0.804], ["O", 0.9719, 0.7805, 0.671], ["Mg", 0.6578, 0.0243, 0.9474], ["Ba", 0.0116, 0.664, 0.607], ["O", 0.5019, 0.1996, 0.9203], ["O", 0.5337, 0.009, 0.5723], ["Ba", 0.2773, 0.2015, 0.6401], ["O", 0.6661, 0.1275, 0.6186], ["O", 0.6473, 0.6434, 0.6821], ["O", 0.4375, 0.1271, 0.6583], ["O", 0.4288, 0.7517, 0.6869], ["Mg", 0.294, 0.186, 0.8474], ["Ba", 0.1717, 0.9102, 0.7616], ["Mg", 0.33, 0.1153, 0.8987], ["Ba", 0.9338, 0.2432, 0.6412], ["O", 0.5076, 0.5437, 0.7908], ["O", 0.8303, 0.1642, 0.5715], ["O", 0.1106, 0.2714, 0.9668], ["Ba", 0.0491, 0.9926, 0.9455]]}, "structure_after_r2scan": {"lattice_angstrom": [[9.567, 5.524, 0.0], [-9.567, 5.524, 0.0], [0.0, 0.0, 52.293]], "sites_fractional": [["Ga", 0.9985, 0.4999, 0.5296], ["Ga", 0.1684, 0.8317, 0.5382], ["Ga", 0.0015, 0.9965, 0.5351], ["Ga", 0.1638, 0.3323, 0.5361], ["Ga", 0.3327, 0.6637, 0.5389], ["Ga", 0.336, 0.1664, 0.5377], ["Ga", 0.5044, 0.5057, 0.535], ["Ga", 0.6707, 0.8344, 0.538], ["Ga", 0.502, 0.9979, 0.5379], ["Ga", 0.6679, 0.3357, 0.5369], ["Ga", 0.8374, 0.67, 0.5389], ["Ga", 0.8291, 0.1633, 0.5364], ["N", 0.1688, 0.6661, 0.5247], ["N", 0.3355, 0.9998, 0.5252], ["N", 0.1687, 0.1677, 0.5243], ["N", 0.3304, 0.4986, 0.5242], ["N", 0.4999, 0.8294, 0.5254], ["N", 0.5005, 0.334, 0.5246], ["N", 0.6728, 0.6705, 0.5242], ["N", 0.8346, 0.9999, 0.5241], ["N", 0.6662, 0.1674, 0.5241], ["N", 0.8335, 0.5031, 0.5239], ["N", 0.0035, 0.8312, 0.5241], ["N", 0.9976, 0.3315, 0.524], ["Ga", 0.1697, 0.6693, 0.4867], ["Ga", 0.3341, 0.0004, 0.4878], ["Ga", 0.1675, 0.1667, 0.4871], ["Ga", 0.333, 0.5004, 0.4871], ["Ga", 0.5005, 0.8329, 0.4879], ["Ga", 0.4994, 0.3328, 0.4873], ["Ga", 0.6683, 0.6682, 0.4873], ["Ga", 0.8328, 0.9992, 0.487], ["Ga", 0.666, 0.1664, 0.4872], ["Ga", 0.831, 0.5009, 0.4864], ["Ga", 0.0003, 0.8323, 0.4872], ["Ga", 0.9996, 0.3311, 0.4861], ["N", 0.0, 0.5, 0.4746], ["N", 0.1667, 0.8333, 0.4746], ["N", 0.0, 0.0, 0.4746], ["N", 0.1667, 0.3333, 0.4746], ["N", 0.3333, 0.6667, 0.4746], ["N", 0.3333, 0.1667, 0.4746], ["N", 0.5, 0.5, 0.4746], ["N", 0.6667, 0.8333, 0.4746], ["N", 0.5, 0.0, 0.4746], ["N", 0.6667, 0.3333, 0.4746], ["N", 0.8333, 0.6667, 0.4746], ["N", 0.8333, 0.1667, 0.4746], ["Ga", 0.0, 0.5, 0.4372], ["Ga", 0.1667, 0.8333, 0.4372], ["Ga", 0.0, 0.0, 0.4372], ["Ga", 0.1667, 0.3333, 0.4372], ["Ga", 0.3333, 0.6667, 0.4372], ["Ga", 0.3333, 0.1667, 0.4372], ["Ga", 0.5, 0.5, 0.4372], ["Ga", 0.6667, 0.8333, 0.4372], ["Ga", 0.5, 0.0, 0.4372], ["Ga", 0.6667, 0.3333, 0.4372], ["Ga", 0.8333, 0.6667, 0.4372], ["Ga", 0.8333, 0.1667, 0.4372], ["N", 0.1667, 0.6667, 0.425], ["N", 0.3333, 1.0, 0.425], ["N", 0.1667, 0.1667, 0.425], ["N", 0.3333, 0.5, 0.425], ["N", 0.5, 0.8333, 0.425], ["N", 0.5, 0.3333, 0.425], ["N", 0.6667, 0.6667, 0.425], ["N", 0.8333, 1.0, 0.425], ["N", 0.6667, 0.1667, 0.425], ["N", 0.8333, 0.5, 0.425], ["N", 0.0, 0.8333, 0.425], ["N", 1.0, 0.3333, 0.425], ["Ga", 0.1667, 0.6667, 0.3875], ["Ga", 0.3333, 1.0, 0.3875], ["Ga", 0.1667, 0.1667, 0.3875], ["Ga", 0.3333, 0.5, 0.3875], ["Ga", 0.5, 0.8333, 0.3875], ["Ga", 0.5, 0.3333, 0.3875], ["Ga", 0.6667, 0.6667, 0.3875], ["Ga", 0.8333, 1.0, 0.3875], ["Ga", 0.6667, 0.1667, 0.3875], ["Ga", 0.8333, 0.5, 0.3875], ["Ga", 0.0, 0.8333, 0.3875], ["Ga", 1.0, 0.3333, 0.3875], ["N", 0.0, 0.5, 0.3753], ["N", 0.1667, 0.8333, 0.3753], ["N", 0.0, 0.0, 0.3753], ["N", 0.1667, 0.3333, 0.3753], ["N", 0.3333, 0.6667, 0.3753], ["N", 0.3333, 0.1667, 0.3753], ["N", 0.5, 0.5, 0.3753], ["N", 0.6667, 0.8333, 0.3753], ["N", 0.5, 0.0, 0.3753], ["N", 0.6667, 0.3333, 0.3753], ["N", 0.8333, 0.6667, 0.3753], ["N", 0.8333, 0.1667, 0.3753], ["Ga", 0.0, 0.5, 0.3379], ["Ga", 0.1667, 0.8333, 0.3379], ["Ga", 0.0, 0.0, 0.3379], ["Ga", 0.1667, 0.3333, 0.3379], ["Ga", 0.3333, 0.6667, 0.3379], ["Ga", 0.3333, 0.1667, 0.3379], ["Ga", 0.5, 0.5, 0.3379], ["Ga", 0.6667, 0.8333, 0.3379], ["Ga", 0.5, 0.0, 0.3379], ["Ga", 0.6667, 0.3333, 0.3379], ["Ga", 0.8333, 0.6667, 0.3379], ["Ga", 0.8333, 0.1667, 0.3379], ["N", 0.1667, 0.6667, 0.3256], ["N", 0.3333, 1.0, 0.3256], ["N", 0.1667, 0.1667, 0.3256], ["N", 0.3333, 0.5, 0.3256], ["N", 0.5, 0.8333, 0.3256], ["N", 0.5, 0.3333, 0.3256], ["N", 0.6667, 0.6667, 0.3256], ["N", 0.8333, 1.0, 0.3256], ["N", 0.6667, 0.1667, 0.3256], ["N", 0.8333, 0.5, 0.3256], ["N", 0.0, 0.8333, 0.3256], ["N", 1.0, 0.3333, 0.3256], ["H", 0.3333, 1.0, 0.3061], ["H", 0.1667, 0.1667, 0.3061], ["H", 0.3333, 0.5, 0.3061], ["H", 0.5, 0.8333, 0.3061], ["H", 0.6667, 0.6667, 0.3061], ["H", 0.6667, 0.1667, 0.3061], ["H", 0.8333, 0.5, 0.3061], ["H", 0.0, 0.8333, 0.3061], ["H", 1.0, 0.3333, 0.3061], ["Ga", 0.0055, 0.5034, 0.9973], ["Ga", 0.165, 0.8319, 0.9987], ["Ga", 0.9979, 0.0026, 0.0081], ["Ga", 0.1638, 0.3281, 0.9992], ["Ga", 0.3373, 0.6616, 0.9963], ["Ga", 0.3319, 0.1648, 0.9989], ["Ga", 0.5104, 0.5017, 0.9978], ["Ga", 0.67, 0.8395, 0.9963], ["Ga", 0.4957, 0.9948, 0.9989], ["Ga", 0.6632, 0.3297, 0.0069], ["Ga", 0.8296, 0.6675, 0.0055], ["Ga", 0.8365, 0.1745, 0.9971], ["N", 0.1702, 0.6669, 0.0111], ["N", 0.3316, 0.9984, 0.0121], ["N", 0.1683, 0.1653, 0.0135], ["N", 0.3374, 0.4941, 0.0108], ["N", 0.5015, 0.8307, 0.011], ["N", 0.4979, 0.3314, 0.013], ["N", 0.6671, 0.674, 0.0123], ["N", 0.8323, 0.0064, 0.0121], ["N", 0.6664, 0.1641, 0.0123], ["N", 0.8338, 0.5009, 0.0117], ["N", 0.9969, 0.833, 0.0135], ["N", 0.0003, 0.3366, 0.0119], ["Ga", 0.1684, 0.6666, 0.0483], ["Ga", 0.3336, 0.9999, 0.0489], ["Ga", 0.1695, 0.1694, 0.0505], ["Ga", 0.3337, 0.4998, 0.0482], ["Ga", 0.4991, 0.8318, 0.0482], ["Ga", 0.4973, 0.3333, 0.0501], ["Ga", 0.6642, 0.668, 0.0497], ["Ga", 0.8298, 0.0006, 0.0497], ["Ga", 0.6663, 0.1634, 0.0498], ["Ga", 0.8358, 0.5003, 0.0505], ["Ga", 0.0016, 0.8331, 0.0511], ["Ga", 0.0, 0.3336, 0.0488], ["N", 0.0, 0.5, 0.0619], ["N", 0.1667, 0.8333, 0.0619], ["N", 0.0, 0.0, 0.0619], ["N", 0.1667, 0.3333, 0.0619], ["N", 0.3333, 0.6667, 0.0619], ["N", 0.3333, 0.1667, 0.0619], ["N", 0.5, 0.5, 0.0619], ["N", 0.6667, 0.8333, 0.0619], ["N", 0.5, 0.0, 0.0619], ["N", 0.6667, 0.3333, 0.0619], ["N", 0.8333, 0.6667, 0.0619], ["N", 0.8333, 0.1667, 0.0619], ["Ga", 0.0, 0.5, 0.0993], ["Ga", 0.1667, 0.8333, 0.0993], ["Ga", 0.0, 0.0, 0.0993], ["Ga", 0.1667, 0.3333, 0.0993], ["Ga", 0.3333, 0.6667, 0.0993], ["Ga", 0.3333, 0.1667, 0.0993], ["Ga", 0.5, 0.5, 0.0993], ["Ga", 0.6667, 0.8333, 0.0993], ["Ga", 0.5, 0.0, 0.0993], ["Ga", 0.6667, 0.3333, 0.0993], ["Ga", 0.8333, 0.6667, 0.0993], ["Ga", 0.8333, 0.1667, 0.0993], ["N", 0.1667, 0.6667, 0.1116], ["N", 0.3333, 1.0, 0.1116], ["N", 0.1667, 0.1667, 0.1116], ["N", 0.3333, 0.5, 0.1116], ["N", 0.5, 0.8333, 0.1116], ["N", 0.5, 0.3333, 0.1116], ["N", 0.6667, 0.6667, 0.1116], ["N", 0.8333, 1.0, 0.1116], ["N", 0.6667, 0.1667, 0.1116], ["N", 0.8333, 0.5, 0.1116], ["N", 0.0, 0.8333, 0.1116], ["N", 1.0, 0.3333, 0.1116], ["Ga", 0.1667, 0.6667, 0.149], ["Ga", 0.3333, 1.0, 0.149], ["Ga", 0.1667, 0.1667, 0.149], ["Ga", 0.3333, 0.5, 0.149], ["Ga", 0.5, 0.8333, 0.149], ["Ga", 0.5, 0.3333, 0.149], ["Ga", 0.6667, 0.6667, 0.149], ["Ga", 0.8333, 1.0, 0.149], ["Ga", 0.6667, 0.1667, 0.149], ["Ga", 0.8333, 0.5, 0.149], ["Ga", 0.0, 0.8333, 0.149], ["Ga", 1.0, 0.3333, 0.149], ["N", 0.0, 0.5, 0.1612], ["N", 0.1667, 0.8333, 0.1612], ["N", 0.0, 0.0, 0.1612], ["N", 0.1667, 0.3333, 0.1612], ["N", 0.3333, 0.6667, 0.1612], ["N", 0.3333, 0.1667, 0.1612], ["N", 0.5, 0.5, 0.1612], ["N", 0.6667, 0.8333, 0.1612], ["N", 0.5, 0.0, 0.1612], ["N", 0.6667, 0.3333, 0.1612], ["N", 0.8333, 0.6667, 0.1612], ["N", 0.8333, 0.1667, 0.1612], ["Ga", 0.0, 0.5, 0.1987], ["Ga", 0.1667, 0.8333, 0.1987], ["Ga", 0.0, 0.0, 0.1987], ["Ga", 0.1667, 0.3333, 0.1987], ["Ga", 0.3333, 0.6667, 0.1987], ["Ga", 0.3333, 0.1667, 0.1987], ["Ga", 0.5, 0.5, 0.1987], ["Ga", 0.6667, 0.8333, 0.1987], ["Ga", 0.5, 0.0, 0.1987], ["Ga", 0.6667, 0.3333, 0.1987], ["Ga", 0.8333, 0.6667, 0.1987], ["Ga", 0.8333, 0.1667, 0.1987], ["N", 0.1667, 0.6667, 0.2109], ["N", 0.3333, 1.0, 0.2109], ["N", 0.1667, 0.1667, 0.2109], ["N", 0.3333, 0.5, 0.2109], ["N", 0.5, 0.8333, 0.2109], ["N", 0.5, 0.3333, 0.2109], ["N", 0.6667, 0.6667, 0.2109], ["N", 0.8333, 1.0, 0.2109], ["N", 0.6667, 0.1667, 0.2109], ["N", 0.8333, 0.5, 0.2109], ["N", 0.0, 0.8333, 0.2109], ["N", 1.0, 0.3333, 0.2109], ["H", 0.3333, 1.0, 0.2304], ["H", 0.1667, 0.1667, 0.2304], ["H", 0.3333, 0.5, 0.2304], ["H", 0.5, 0.8333, 0.2304], ["H", 0.6667, 0.6667, 0.2304], ["H", 0.6667, 0.1667, 0.2304], ["H", 0.8333, 0.5, 0.2304], ["H", 0.0, 0.8333, 0.2304], ["H", 1.0, 0.3333, 0.2304], ["Ba", 0.089, 0.2088, 0.8001], ["Mg", 0.5276, 0.9243, 0.7946], ["O", 0.4053, 0.6566, 0.7352], ["O", 0.3432, 0.4327, 0.6138], ["O", 0.1488, 0.9497, 0.6216], ["O", 0.1199, 0.8296, 0.966], ["Mg", 0.0062, 0.3381, 0.9485], ["O", 0.6707, 0.2681, 0.7295], ["O", 0.4997, 0.0006, 0.9645], ["O", 0.8473, 0.6771, 0.5735], ["O", 0.8224, 0.1901, 0.9626], ["Ba", 0.7591, 0.0222, 0.8577], ["O", 0.517, 0.9646, 0.8307], ["Mg", 0.5188, 0.5923, 0.7151], ["O", 0.5333, 0.7928, 0.6197], ["O", 0.9265, 0.9651, 0.8903], ["Mg", 0.5648, 0.1496, 0.8439], ["O", 0.005, 0.9926, 0.5703], ["O", 0.6805, 0.831, 0.5734], ["O", 0.326, 0.2597, 0.8846], ["O", 0.9495, 0.2283, 0.838], ["O", 0.7882, 0.6112, 0.9049], ["Ba", 0.1319, 0.1791, 0.7128], ["O", 0.7132, 0.4377, 0.6477], ["O", 0.5048, 0.27, 0.8277], ["Ba", 0.9109, 0.3786, 0.7592], ["O", 0.3255, 0.2269, 0.7835], ["Ba", 0.7367, 0.438, 0.9407], ["Mg", 0.517, 0.6893, 0.7688], ["O", 0.4249, 0.0609, 0.871], ["Mg", 0.765, 0.1792, 0.7096], ["Mg", 0.3327, 0.3462, 0.5811], ["Ba", 0.9971, 0.7904, 0.8728], ["O", 0.6725, 0.8685, 0.787], ["O", 0.9325, 0.2136, 0.729], ["Ba", 0.1011, 0.2583, 0.8796], ["Mg", 0.3208, 0.8981, 0.8462], ["O", 0.2449, 0.0054, 0.8275], ["Ba", 0.513, 0.3716, 0.754], ["Mg", 0.3924, 0.117, 0.8016], ["O", 0.6272, 0.9832, 0.72], ["O", 0.5778, 0.5048, 0.966], ["O", 0.245, 0.9682, 0.9204], ["O", 0.8136, 0.6119, 0.8409], ["O", 0.1362, 0.4441, 0.7838], ["O", 0.8873, 0.0242, 0.6144], ["Ba", 0.3013, 0.5913, 0.8217], ["O", 0.0259, 0.9318, 0.7375], ["O", 0.3715, 0.7426, 0.7831], ["O", 0.1226, 0.5163, 0.6254], ["O", 0.7116, 0.8767, 0.9626], ["Mg", 0.2111, 0.4889, 0.5964], ["O", 0.1792, 0.6984, 0.8515], ["Ba", 0.9417, 0.4546, 0.8451], ["Mg", 0.4344, 0.8226, 0.7159], ["Mg", 0.6486, 0.223, 0.6471], ["Mg", 0.8467, 0.8389, 0.5915], ["O", 0.4934, 0.5158, 0.5696], ["O", 0.3232, 0.6516, 0.5741], ["Mg", 0.7734, 0.643, 0.658], ["Mg", 0.401, 0.0732, 0.9457], ["Mg", 0.9826, 0.1418, 0.5842], ["O", 0.1149, 0.4108, 0.9173], ["O", 0.0729, 0.6285, 0.7472], ["Ba", 0.7135, 0.7968, 0.9169], ["Mg", 0.5978, 0.1222, 0.8958], ["Mg", 0.5021, 0.6813, 0.5879], ["O", 0.3522, 0.9438, 0.7243], ["O", 0.3256, 0.1725, 0.9647], ["O", 0.1481, 0.3231, 0.5724], ["O", 0.4917, 0.0643, 0.7769], ["O", 0.6612, 0.6487, 0.7442], ["O", 0.654, 0.9957, 0.9097], ["O", 0.0719, 0.1104, 0.6639], ["O", 0.7184, 0.2507, 0.8679], ["O", 0.1769, 0.8329, 0.5729], ["Ba", 0.9026, 0.6987, 0.7177], ["O", 0.6888, 0.3493, 0.5713], ["Ba", 0.341, 0.418, 0.9395], ["Mg", 0.5338, 0.0733, 0.7403], ["O", 0.3229, 0.1712, 0.5736], ["Ba", 0.649, 0.4914, 0.6029], ["Ba", 0.3774, 0.8977, 0.6081], ["O", 0.761, 0.1927, 0.673], ["Ba", 0.1914, 0.6945, 0.9341], ["O", 0.3963, 0.3833, 0.7123], ["Ba", 0.656, 0.9161, 0.6645], ["Ba", 0.6213, 0.4391, 0.8713], ["Ba", 0.366, 0.5815, 0.6541], ["Ba", 0.7993, 0.9444, 0.745], ["Mg", 0.6939, 0.9716, 0.6004], ["O", 0.985, 0.4941, 0.9629], ["O", 0.2722, 0.3276, 0.8345], ["Ba", 0.5784, 0.3452, 0.6901], ["O", 0.3355, 0.6326, 0.9625], ["Mg", 0.4201, 0.3713, 0.8105], ["Mg", 0.2361, 0.6047, 0.7588], ["O", 0.8224, 0.743, 0.6251], ["Mg", 0.9823, 0.9216, 0.6434], ["Mg", 0.1654, 0.9911, 0.5849], ["Mg", 0.6806, 0.1875, 0.5841], ["Ba", 0.2535, 0.9067, 0.6793], ["Ba", 0.766, 0.7002, 0.7999], ["O", 0.9662, 0.776, 0.671], ["Mg", 0.6673, 0.0206, 0.9474], ["Ba", 0.0089, 0.6642, 0.6117], ["O", 0.5348, 0.2123, 0.9201], ["O", 0.5312, 0.0073, 0.5722], ["Ba", 0.2898, 0.1995, 0.6382], ["O", 0.6709, 0.1224, 0.6189], ["O", 0.6273, 0.638, 0.6818], ["O", 0.4518, 0.1373, 0.6588], ["O", 0.4041, 0.7867, 0.6791], ["Mg", 0.3185, 0.1809, 0.8488], ["Ba", 0.2022, 0.8842, 0.7629], ["Mg", 0.3595, 0.1229, 0.899], ["Ba", 0.9569, 0.2522, 0.6432], ["O", 0.5142, 0.551, 0.795], ["O", 0.8311, 0.1603, 0.5715], ["O", 0.125, 0.2776, 0.966], ["Ba", 0.0769, 0.0073, 0.943]]}, "definitions": "The barrier for holes is the channel's valence edge less the insulator's, and that for electrons is the insulator's conduction edge less the channel's. By our own rule, the glass's valence edge passes over one filled level for every 20 anions, which in oxides usually puts it 0.2 to 0.7 eV under the highest, and with nitrogen can put it further. Its conduction edge passes over up to as many empty levels that are spread over fewer than ten atoms.", "run_times": ["r²SCAN and HSE06 on the channel's crystal (4 atoms): 11 s on 16 vCPUs (Intel Xeon).", "melt, quench and vibrations of the glass with PET-MAD, 6 runs (108 atoms): 1,715 to 1,792 s each on 4 vCPUs (AMD EPYC).", "r²SCAN relaxation of the glass in the DFT code, 6 runs (108 atoms): 270 to 748 s each on 16 vCPUs (AMD EPYC, Intel Xeon).", "levels of the glass in the DFT code, once with HSE06 and twice with dielectric-dependent PBE0, 6 runs (108 atoms): 452 to 704 s each on 16 vCPUs (AMD EPYC, Intel Xeon).", "melt and quench of the insulator on the channel with PET-MAD, 10 runs (289 atoms): 1,244 to 2,192 s each on 16 vCPUs (AMD EPYC).", "r²SCAN relaxation of the stack in the DFT code, 10 runs (379 atoms): 431 to 1,512 s each on 16 vCPUs (AMD EPYC, Intel Xeon)."]}